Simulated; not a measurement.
{"conductor": "IrSi (MnP type)", "space_group": "Pnma (62)", "shape": "a free-standing wire along [001]", "atoms_in_the_bare_cut's_repeat": "Ir13Si13", "nominal_diameter_nm_at_r²SCAN's_lattice": 0.86, "series": ["The wires of IrSi (MnP type) along [001]", "Conductors' bare wires of about 0.8 nm in diameter"], "about": "The ballistic conductance counts the channels that are open along the current, with the atoms at rest. It's the most that this perfect periodic structure could pass, with ideal contacts, and isn't a resistivity: a real line conducts far less once it's longer than a mean free path, and roughness can scatter its surface's states most.", "method": "Plane-wave PAW DFT in VASP, in r²SCAN, PBEsol, RPBE and PBEsol+SOC, at 450 eV, with the datasets Si and Ir, about 11 Å of vacuum and no dipole correction. The structure is r²SCAN's, and in PBEsol and RPBE it's scaled evenly to that method's own bulk volume, without being relaxed again. PBEsol+SOC adds spin–orbit coupling to PBEsol's converged potential, without further self-consistency. The self-consistent run, which gives the work function, has a Gaussian smearing of 0.06 eV, and k-points that span 60 Å or more. In its fixed potential we took the bands and their slopes at 33 k-points in r²SCAN, on a mesh that is 3 times as fine near the Fermi level. Our own script then continued each level linearly across its cell of that mesh, found the chemical potential at 300 K, and averaged the number of open channels over the electrons' energies. The bulk's values are calculated likewise, along the same direction. The nominal diameter and cross-section are those of a cylinder that holds the conductor's atoms at the bulk's mean volume for an atom. The excess energy is at 0 K, over as much of the bulk crystal as its atoms make. 1 fΩ m² is 10⁻¹⁵ Ω m², and one quantum is 77.5 µS.", "structure_found_by": "Of the round cuts of about this diameter through the crystal, we took the one that breaks the fewest bonds for its girth and keeps near the formula, by a count of bonds and not by DFT. It keeps r²SCAN's bulk lattice along its axis, in the shortest repeat. PBEsol relaxed all its atoms, both as cut and from a shaken start with no symmetry. The shaken one ended no lower, to within 8 meV, so r²SCAN then relaxed the other. Longer repeats and other packings weren't searched, so it needn't be the lowest form, and a real wire might reconstruct or break up. r²SCAN's relaxation has 0.1 eV of smearing, and k-points that span 80 Å or more. With those it also tried a start with parallel moments and one with mixed signs. No moment of 0.1 μB stayed that lowers the cell by 3 meV, so the final runs start with no spin. r²SCAN was also searched again with its final run's settings, from parallel and mixed moments, and the lowest settled state is taken if it's over 3 meV lower, in that method alone and with no further relaxation.", "tests": "Our sums gave free electrons' exact conductance within 1% in one, two and three dimensions, but they can miscount at a node or a small gap, usually upwards, unless the mesh there is very fine. Several metals' bulk conductances are within about 1% of those that a second code, our DFT code, gave by another method, and CoSi's and CuAl2's within 3%. A finer mesh moved most tested bulks' by at most about 1%. In six wires, of Cu, Ru, Mo, NiAl, CoSi and NbAs, a cutoff of 600 eV, 5 Å more vacuum or denser k-points in the self-consistent run moved r²SCAN's conductance by at most 1.3%, its excess energy by 0.2% and its work function by 0.09 eV (2%). Two other settings matter more. ", "lab_check": "The conductance hasn't been checked against measurements. The work functions missed our check, on 24 clean faces of ten elements, in films of 1.5 nm or more, against Derry, Kern and Worth's recommended values (as arXiv:1902.07811 quotes them). On average r²SCAN's were 0.28 eV (5.9%) off, PBEsol's 0.20 eV (4.2%) and RPBE's 0.41 eV (8.7%), mostly too low, where our mark was 5%. Their changes between faces were 38 to 43% off, against a mark of 35%, though about 89% had the right sign.", "results": {"r²SCAN": {"ballistic_conductance_along": {"[001]": {"in_quanta_of_2e2_over_h": 1.9, "per_area_of_the_cross_section_per_fOhm_m2": 0.251, "the_bulk's_per_fOhm_m2": 0.318, "over_the_bulk's": 0.788, "quanta_with_the_chemical_potential_shifted_by_eV": {"-0.2": 2.11, "-0.1": 2.48, "+0.1": 2.31, "+0.2": 2.81}, "conductivity_over_the_bulk's_if_all_states_had_one_lifetime": 0.54}}, "density_of_states_at_the_chemical_potential_per_eV_and_atom_of_the_conductor": 0.404, "the_bulk's_density_of_states": 0.323, "work_function_eV": 4.83, "excess_energy_eV_per_atom": 0.949, "excess_energy_per_nominal_surface_J_m2": 2.32}, "PBEsol": {"lengths_scaled_by": 0.9965, "ballistic_conductance_along": {"[001]": {"in_quanta_of_2e2_over_h": 2.06, "per_area_of_the_cross_section_per_fOhm_m2": 0.274, "the_bulk's_per_fOhm_m2": 0.33, "over_the_bulk's": 0.83, "quanta_with_the_chemical_potential_shifted_by_eV": {"-0.2": 2.22, "-0.1": 2.56, "+0.1": 2.68, "+0.2": 2.39}, "conductivity_over_the_bulk's_if_all_states_had_one_lifetime": 0.577}}, "density_of_states_at_the_chemical_potential_per_eV_and_atom_of_the_conductor": 0.477, "the_bulk's_density_of_states": 0.352, "work_function_eV": 4.83, "excess_energy_eV_per_atom": 0.994, "excess_energy_per_nominal_surface_J_m2": 2.44}, "RPBE": {"lengths_scaled_by": 1.0094, "ballistic_conductance_along": {"[001]": {"in_quanta_of_2e2_over_h": 2.01, "per_area_of_the_cross_section_per_fOhm_m2": 0.26, "the_bulk's_per_fOhm_m2": 0.325, "over_the_bulk's": 0.8, "quanta_with_the_chemical_potential_shifted_by_eV": {"-0.2": 2.06, "-0.1": 2.48, "+0.1": 2.32, "+0.2": 2.33}, "conductivity_over_the_bulk's_if_all_states_had_one_lifetime": 0.572}}, "density_of_states_at_the_chemical_potential_per_eV_and_atom_of_the_conductor": 0.479, "the_bulk's_density_of_states": 0.371, "work_function_eV": 4.67, "excess_energy_eV_per_atom": 0.791, "excess_energy_per_nominal_surface_J_m2": 1.9}, "PBEsol+SOC": {"lengths_scaled_by": 0.9965, "ballistic_conductance_along": {"[001]": {"in_quanta_of_2e2_over_h": 2.31, "per_area_of_the_cross_section_per_fOhm_m2": 0.307, "the_bulk's_per_fOhm_m2": 0.313, "over_the_bulk's": 0.982, "quanta_with_the_chemical_potential_shifted_by_eV": {"-0.2": 2.01, "-0.1": 1.78, "+0.1": 2.48, "+0.2": 1.75}, "conductivity_over_the_bulk's_if_all_states_had_one_lifetime": 0.586}}, "density_of_states_at_the_chemical_potential_per_eV_and_atom_of_the_conductor": 0.549, "the_bulk's_density_of_states": 0.356}}, "agreement_on_the_conductance_per_area": {"[001]": {"range_across_methods_as_percent_of_their_mean": 21, "it_is": "within 3% of the bulk's in at least one method"}}, "inside_the_wire": {"about": "In r²SCAN. The shares of the conductance along [001] weigh each state by its projections on the atoms' spheres, which favour d orbitals.", "a_bond_joins_atoms_of_the_ideal_cut_within_A": 2.89, "percent_of_the_bulk's_bonds_lost": 28, "mean_change_in_a_bond's_length_percent": -0.9, "widest_distance_across_between_nuclei_A": 7.4, "percent_of_atoms_that_lost_a_bond": 73, "percent_of_the_conductance_on_those": 86}, "structure_in_r²SCAN": {"repeat_A": [[6.2777, 0.0, 0.0]], "currents'_directions": {"[001]": [1.0, 0.0, 0.0]}, "atoms_A": [["Ir", 4.872, 4.825, 8.492], ["Si", 2.579, 4.825, 9.518], ["Ir", 1.373, 6.803, 8.725], ["Ir", 1.373, 2.847, 8.725], ["Si", 0.696, 4.825, 7.311], ["Si", 3.63, 6.685, 7.795], ["Si", 3.63, 2.965, 7.795], ["Si", 5.88, 6.46, 10.44], ["Si", 5.88, 3.19, 10.44], ["Ir", 4.179, 4.825, 5.866], ["Ir", 4.383, 4.825, 11.23], ["Ir", 1.781, 6.473, 6.051], ["Ir", 1.781, 3.177, 6.051], ["Ir", 5.071, 8.049, 9.031], ["Ir", 5.071, 1.601, 9.031], ["Ir", 1.844, 6.2, 11.326], ["Ir", 1.844, 3.45, 11.326], ["Si", 3.067, 7.844, 10.146], ["Si", 3.067, 1.805, 10.146], ["Si", 0.086, 7.928, 6.943], ["Si", 0.086, 1.722, 6.943], ["Si", 0.122, 4.825, 12.331], ["Si", 6.001, 6.14, 5.012], ["Si", 6.001, 3.51, 5.012], ["Ir", 4.383, 7.554, 5.8], ["Ir", 4.383, 2.096, 5.8]]}, "run_times": ["r²SCAN relaxation of a bulk crystal, in VASP, 2 runs (8 atoms): 68 to 396 s each on 16 vCPUs (AMD EPYC).", "r²SCAN bands of a bulk crystal, in VASP (8 atoms): 623 s on 32 vCPUs (AMD EPYC).", "PBEsol relaxation of a bulk crystal, in VASP, 2 runs (8 atoms): 51 to 245 s each on 16 vCPUs (AMD EPYC).", "PBEsol bands of a bulk crystal, in VASP (8 atoms): 391 s on 32 vCPUs (AMD EPYC).", "RPBE relaxation of a bulk crystal, in VASP, 2 runs (8 atoms): 37 to 242 s each on 16 vCPUs (AMD EPYC).", "RPBE bands of a bulk crystal, in VASP (8 atoms): 320 s on 32 vCPUs (AMD EPYC).", "PBEsol bands with spin–orbit coupling of a bulk crystal, in VASP (8 atoms): 1,345 s on 32 vCPUs (Intel Xeon).", "PBEsol relaxation of a wire, in VASP, which ended unfinished (26 atoms): 2,251 s on 32 vCPUs (AMD EPYC).", "PBEsol relaxation of a wire, in VASP, 2 runs (26 atoms): 308 to 1,556 s each on 32 vCPUs (AMD EPYC).", "r²SCAN relaxation of a wire, in VASP (26 atoms): 1,454 s on 32 vCPUs (Intel Xeon).", "r²SCAN single point of a wire, in VASP, 4 runs (26 atoms): 630 to 1,263 s each on 32 vCPUs (AMD EPYC, Intel Xeon).", "r²SCAN bands of a wire, in VASP (26 atoms): 1,360 s on 32 vCPUs (AMD EPYC).", "r²SCAN single point of a bulk crystal, in VASP (8 atoms): 183 s on 16 vCPUs (Intel Xeon).", "PBEsol bands of a wire, in VASP (26 atoms): 657 s on 32 vCPUs (AMD EPYC).", "PBEsol single point of a bulk crystal, in VASP (8 atoms): 110 s on 16 vCPUs (AMD EPYC).", "RPBE bands of a wire, in VASP (26 atoms): 684 s on 32 vCPUs (Intel Xeon).", "RPBE single point of a bulk crystal, in VASP (8 atoms): 114 s on 16 vCPUs (AMD EPYC).", "PBEsol bands with spin–orbit coupling of a wire, in VASP (26 atoms): 2,735 s on 32 vCPUs (AMD EPYC)."]}